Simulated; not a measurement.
{"formula": "K4Fe2O5", "space_group": "P2_1/c", "property": "Bader charges", "method": {"name": "r²SCAN+U (U = 2.5 eV on Fe), with Bader's analysis of the density", "program": "our DFT code", "known_error": "In our tests on over 100 crystals, our DFT code's and VASP's mean charges of an element differed by 0.01 e in the median, and by about 0.3 e at most, in perchlorates, where our DFT code's match a calculation with all the electrons."}, "notes": ["A Bader charge is not an oxidation state: in a salt it's usually smaller, and in an alloy it also counts how the atoms share the space.", "Our own script averages the atoms' charges, and gives any maximum of the density on a bond between two like atoms of a non-metal or metalloid to those atoms.", "The remaining notes are on the crystal's structure and ground state.", "In our tests on oxides, the gap in r²SCAN with a U missed measured ones by 0.5 eV on average, and was about as often too wide as too narrow.", "r²SCAN+U can choose the wrong magnetic order, or give one to a crystal that really has none."], "caution": "The crystal's structure or ground state is in some doubt; see the notes after the results.", "values": {"mean_charges_e": {"K": 0.82, "Fe": 1.71, "O": -1.34}, "mean_basin_volumes_Å3": {"K": 19.4, "Fe": 10.1, "O": 17.2}}, "structure": {"cell": {"a": 6.401, "b": 5.923, "c": 9.972, "beta": 103.51}, "sites": [["K", "4e", 0.2332, 0.1213, 0.4836], ["K", "4e", 0.4043, 0.5913, 0.6629], ["Fe", "4e", 0.0932, 0.6135, 0.3449], ["O", "2a", 0, 0, 0], ["O", "4e", 0.0996, 0.1455, 0.7301], ["O", "4e", 0.3633, 0.7341, 0.403]], "relaxed_in": "r²SCAN+U (U = 2.5 eV on Fe)", "starting_structure": "a calculated one from the Materials Project"}, "ground_state": {"method": "r²SCAN+U", "program": "our DFT code", "energy_above_hull_meV_per_atom": 0, "magnetic_order": "antiferromagnetic"}, "notes_on_the_results": {"notes": ["The remaining notes are on the crystal's structure and ground state.", "Learned potentials relaxed some other structures of this formula and put them higher, and DFT didn't calculate them, so one may still be lower."]}, "run_times": {"this_property": ["Our DFT code, r²SCAN+U single point with Bader charges (22 atoms, 120 k-points, spin-polarised): 83 s on 16 vCPUs (AMD EPYC)."]}}